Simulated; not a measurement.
{"formula": "RbNaTa2O6", "space_group": "P4/mmm", "property": "electric field gradients and quadrupole couplings", "method": {"name": "r²SCAN", "program": "dft", "known_error": "In our tests on 74 crystals, 83 quadrupole couplings of various elements lay typically 10% from the measured ones, and within 25% four times in five, though small ones can be far off."}, "notes": ["The gradients are for atoms at rest. Vzz is the tensor's principal value of largest size. A coupling is the size of eQVzz/h, for the isotope's tabulated quadrupole moment Q (Stone, IAEA, INDC(NDS)-0833, 2021). A site's number counts its element's sites in the structure's order.", "Spin–orbit coupling is left out, which can move the gradients at and beside Ta. In our tests it moved some heavy elements' by next to nothing, and Bi's in Bi₂Se₃ by over half.", "The remaining notes are on the crystal's structure and ground state.", "The gap in r²SCAN is typically 20 to 30% too narrow, by our tests.", "With spin–orbit coupling a gap in r²SCAN is usually too narrow, so it needn't be nearer the real one than the gap without."], "structure": {"cell": {"a": 3.989, "c": 7.969}, "sites": [["Rb", "1a", 0, 0, 0], ["Na", "1b", 0, 0, 0.5], ["Ta", "2h", 0.5, 0.5, 0.2545], ["O", "1c", 0.5, 0.5, 0], ["O", "1d", 0.5, 0.5, 0.5], ["O", "4i", 0, 0.5, 0.2597]], "relaxed_in": "r²SCAN", "starting_structure": "a calculated one, made by putting other elements into a structure from the Materials Project or the Crystallography Open Database and relaxing it with the learned potential PET-OMat"}, "values": {"sites": {"Rb": {"Vzz_1e21_V_per_m2": 0.58, "asymmetry": 0.0, "isotope": "87Rb", "quadrupole_coupling_size_MHz": 1.86, "highest_NQR_line_MHz": 0.931}, "Na": {"Vzz_1e21_V_per_m2": -0.063, "asymmetry": 0.0, "Vzz_axis": "along c", "isotope": "23Na", "quadrupole_coupling_size_MHz": 0.159, "highest_NQR_line_MHz": 0.079}, "Ta": {"Vzz_1e21_V_per_m2": -1.01, "asymmetry": 0.0, "isotope": "181Ta", "quadrupole_coupling_size_MHz": 77.6, "highest_NQR_line_MHz": 16.6}, "O1": {"Vzz_1e21_V_per_m2": 2.88, "asymmetry": 0.0, "isotope": "17O", "quadrupole_coupling_size_MHz": 1.78, "highest_NQR_line_MHz": 0.535}, "O2": {"Vzz_1e21_V_per_m2": 2.01, "asymmetry": 0.0, "isotope": "17O", "quadrupole_coupling_size_MHz": 1.25, "highest_NQR_line_MHz": 0.374}, "O3": {"Vzz_1e21_V_per_m2": 2.38, "asymmetry": 0.03, "isotope": "17O", "quadrupole_coupling_size_MHz": 1.48, "highest_NQR_line_MHz": 0.443}}}, "ground_state": {"method": "r²SCAN", "program": "dft", "energy_above_hull_meV_per_atom": 24, "magnetic_order": "none"}, "run_times": {"this_property": ["r²SCAN single point with electric field gradients (10 atoms, 294 k-points): 9 s on 4 vCPUs (Intel Xeon)."]}}